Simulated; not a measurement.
{"formula": "Sr3MgTa2O9", "space_group": "P-3m1", "property": "refractive index and optical absorption", "method": {"name": "r²SCAN by independent particles, moved to HSE06's gap, without excitons, local fields, phonons or spin–orbit coupling", "program": "dft", "known_error": "In our tests on 54 crystals with direct gaps over 1.2 eV, it missed the refractive index measured below the gap by 3% on average, while Abbe numbers were about a quarter too high, and absorption near the edge was often only half the measured."}, "notes": ["The onsets share the error of HSE06's gap. In our tests on 35 oxides of early transition metals to which it gave over 4 eV, HSE06's gap was always wider than the measured one, mostly an edge of absorption, by 1.0 eV on average.", "Coordinates of k are in the reciprocal axes of the conventional cell.", "The remaining notes are on the crystal's structure and ground state.", "In a wide-gap oxide of Ti, V, Nb, Ta, Mo or W, the gap in r²SCAN is typically 0 to 15% below the measured edge of absorption, by our tests."], "caution": "Some of these results are doubtful; see the notes after them.", "values": {"refractive_index_at_long_wavelengths": 1.98, "electronic_permittivity": 3.91, "refractive_index_at_589_nm": 2.02, "refractive_index_at_589_nm_by_polarisation": {"across c": 2.02, "along c": 2.0}, "birefringence_at_long_wavelengths": 0.017, "birefringence_at_589_nm": 0.019, "abbe_number": 37, "onset_of_direct_absorption_at_1_per_μm_eV": 5.39, "onset_above_band_gap_eV": 0.52, "onset_of_direct_absorption_at_10_per_μm_eV": 5.77, "direct_absorption_at_589_nm_per_μm": 0, "efficiency_of_an_ideal_solar_cell_0.5_μm_thick_by_direct_absorption_percent": 0.0}, "structure": {"cell": {"a": 5.656, "c": 6.954}, "sites": [["Sr", "1a", 0, 0, 0], ["Sr", "2d", "1/3", "2/3", 0.3373], ["Mg", "1b", 0, 0, 0.5], ["Ta", "2d", "1/3", "2/3", 0.8208], ["O", "3e", 0.5, 0, 0], ["O", "6i", 0.1692, 0.8308, 0.6721]], "relaxed_in": "r²SCAN", "starting_structure": "a calculated one from the Materials Project"}, "ground_state": {"method": "r²SCAN", "program": "dft", "energy_above_hull_meV_per_atom": 0, "magnetic_order": "none"}, "notes_on_the_results": {"notes": ["Every transition is moved up by 1.01 eV, which makes the least direct gap 5.12 eV, as in HSE06. The band gap in HSE06 is 4.87 eV, and without phonons nothing is absorbed between the two.", "The transition across r²SCAN's least direct gap, at a point near k = (0, 0, 0.19), is forbidden or nearly so: its Kane energy 2|p|²/m is under 0.01 eV. The first transition at that point whose mean Kane energy is 1 eV or more lies 0.58 eV higher.", "The polarisations' onsets lie close together: their spread, from where one reaches 1 per μm to where all do, is 0.05 eV.", "Up to 12 eV, the mean ε₂, smoothed, has peaks of 6.5 at 7.5 eV, 4.6 at 9.7 eV and 4.8 at 11.2 eV.", "Spin–orbit coupling, which is left out, narrows the least direct gap by 0.06 eV, and may move the onsets by as much."]}, "run_times": {"this_property": ["HSE06 single point with band energies (15 atoms, 36 k-points, bands at 2 k-points): 24 s on 16 vCPUs (AMD EPYC).", "r²SCAN single point with independent-particle optics, 2 runs (15 atoms, 100 k-points): 9 s (1 k-point for the optics, 51 empty bands) and 4.2 min (68 empty bands) on 4 vCPUs (AMD EPYC).", "Together these used 24 vCPU-minutes."]}}